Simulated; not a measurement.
{"material": "amorphous Si₇₂Ba₂₈ oxide", "family": "silicate glasses and oxynitrides", "design": {"base": "Si", "second": "Ba", "second_percent": 28, "third": null, "third_percent": 0, "fourth": null, "fourth_percent": 0, "nitrogen": 0}, "nominal_atomic_percent": {"Ba": 10.29, "O": 63.24, "Si": 26.47}, "method": "One cell of this glass, which learned potentials quenched from the melt and DFT then relaxed. One cell's values scatter about the glass's. Springs kept the hot anions from pairing. So fast a quench leaves more disorder than a real glass has, and the composition may really crystallise or unmix. VASP then calculated the cells in r²SCAN+rVV10 at one k-point, without spin. A cell counts as relaxed if no force is over 0.15 eV/Å. A learned potential proposes how the ions follow a strain or a field, and directions in which it slides are pinned. That can leave one cell's modulus a fifth too high. The moduli are Voigt's averages, an upper bound. Neighbours are counted within 1.32 times the cation's usual distance to its three nearest anions, and their means are over the cations. The mean bond length averages each kind of bond's median. The formation energy is from the elements' crystals and molecules, whose runs had their own cutoff and k-meshes, with no correction. The electrons' responses are plain r²SCAN's. The spectrum is of independent electrons on a finer mesh, with the empty bands raised by HSE06's shift. Tauc's line is fitted where α is 30,000 to 200,000 per cm, and no gap is given where it ends well below the cells' lowest transitions. The index is at 633 nm, from ε∞ in a finite field, with that spectrum's dispersion.", "check_against_measurements": {"summary": "Against measurements on dense films and bulk glasses of oxides and oxynitrides, this method's mean error, and its root-mean-square error in a change, were: density 1% low and 5% (45 cases); Young's modulus 18% low and 21% (29 cases); index 1% high and 3% (34 cases); dielectric constant κ 3% low and 37% (76 cases); Tauc gap 13% low and 23% (31 cases, and 1 with no value). Over amorphous materials of all sorts, they were 1% high and 2% for 50 bond lengths, and 1% high and 13% for 53 coordination numbers. No formation energy or thermal conductivity was compared.", "properties": {"density": {"bar": "met", "least_change_taken_as_resolved": "12%"}, "Young's modulus": {"bar": "missed, with an error in a change of 21% (23% among films), against a bar of 11% and 64% for predicting no change", "least_change_taken_as_resolved": "26%"}, "refractive index": {"bar": "missed, with an error in a change of 4.1% among films, against a bar of 3.5% and 19% for predicting no change", "least_change_taken_as_resolved": "7%"}, "dielectric constant κ": {"bar": "missed, with an error in a change of 37% (45% among films), against a bar of 15% and 90% for predicting no change", "least_change_taken_as_resolved": "57%"}, "Tauc gap": {"bar": "missed, with an error in a change of 23%, against a bar of 9% and 39% for predicting no change", "least_change_taken_as_resolved": "26%"}, "mean bond length": {"bar": "missed, with an error in a change of 2.7% among films, against a bar of 2% and 22% for predicting no change", "least_change_taken_as_resolved": "4%"}, "mean coordination number": {"bar": "missed, with an error in a change of 13% (15% among films), against a bar of 10% and 69% for predicting no change", "least_change_taken_as_resolved": "17%"}}}, "atoms_in_the_cell": {"Ba": 10, "O": 62, "Si": 26}, "density_g_per_cm3": 3.381, "youngs_modulus_gpa": 55.99, "mean_coordination": 5.028, "mean_bond_length_angstrom": 2.133, "formation_energy_ev_per_atom": -3.071, "bulk_modulus_gpa": 52.683, "shear_modulus_gpa": 21.162, "failures": [], "structure_from_the_learned_potential": {"cubic_cell_side_angstrom": 11.525, "positions_angstrom": {"Ba": [[9.273, 7.325, 0.578], [2.871, 8.849, 5.29], [1.782, 3.023, 8.143], [5.194, 6.401, 2.666], [5.745, 2.256, 2.629], [4.802, 1.457, 10.487], [10.989, 8.179, 7.912], [10.505, 9.673, 3.898], [1.738, 1.435, 3.324], [9.373, 4.439, 8.825]], "O": [[11.058, 1.676, 9.886], [10.95, 2.728, 7.554], [9.624, 7.177, 4.647], [7.099, 6.574, 5.246], [4.481, 3.175, 6.781], [7.759, 7.108, 2.713], [0.708, 8.0, 2.867], [0.365, 5.786, 1.813], [9.435, 9.613, 9.512], [5.407, 7.364, 10.079], [11.5, 0.114, 7.825], [10.879, 5.125, 11.192], [9.182, 0.523, 11.389], [7.141, 11.303, 9.451], [1.698, 1.092, 5.961], [10.948, 1.352, 3.857], [0.465, 10.081, 5.821], [2.39, 10.522, 7.383], [10.228, 2.952, 0.536], [9.011, 1.204, 8.256], [7.015, 4.43, 2.641], [1.408, 7.072, 6.428], [9.598, 5.955, 6.906], [5.901, 0.239, 0.799], [2.793, 0.519, 9.493], [5.179, 8.636, 4.215], [0.99, 3.446, 1.324], [4.891, 9.376, 0.227], [11.464, 5.219, 5.124], [7.178, 11.349, 6.858], [2.369, 4.549, 6.031], [6.474, 1.939, 5.494], [6.142, 6.572, 7.72], [2.875, 7.733, 2.092], [11.309, 0.513, 0.915], [1.459, 9.585, 9.582], [7.913, 6.436, 9.794], [4.827, 5.474, 5.61], [8.96, 4.646, 4.581], [4.071, 9.687, 9.272], [6.515, 2.015, 8.137], [6.224, 11.159, 4.353], [8.54, 2.517, 3.129], [2.146, 6.167, 4.064], [0.539, 7.31, 10.595], [3.023, 7.817, 10.756], [2.116, 10.283, 3.065], [9.106, 0.075, 2.454], [1.414, 9.384, 0.638], [6.865, 4.271, 6.747], [6.569, 9.655, 2.229], [0.39, 5.357, 8.809], [8.68, 0.588, 4.892], [10.082, 9.593, 1.214], [9.715, 4.729, 2.093], [7.068, 8.798, 8.794], [3.954, 3.358, 4.141], [7.429, 9.626, 11.337], [2.829, 5.333, 1.799], [3.594, 3.043, 0.659], [1.989, 4.834, 10.854], [7.794, 9.042, 4.491]], "Si": [[1.819, 9.01, 2.171], [1.089, 11.319, 6.629], [10.51, 1.534, 11.407], [4.408, 8.572, 10.432], [9.928, 5.686, 5.382], [7.905, 9.825, 9.766], [3.862, 4.123, 5.51], [11.063, 4.356, 1.171], [9.428, 1.239, 3.564], [6.208, 10.202, 0.759], [8.052, 7.422, 4.227], [1.404, 5.814, 5.477], [10.632, 1.383, 8.313], [6.728, 7.238, 9.111], [6.369, 9.587, 3.823], [7.517, 0.669, 8.191], [9.882, 11.136, 1.07], [1.583, 8.539, 10.82], [6.27, 5.772, 6.346], [2.416, 4.127, 0.795], [8.536, 4.172, 3.069], [0.659, 5.652, 10.333], [6.079, 2.854, 6.782], [7.169, 0.447, 5.377], [2.68, 10.547, 8.977], [1.698, 6.483, 2.488]]}}, "structure_relaxed_by_dft": {"cubic_cell_side_angstrom": 11.498, "positions_angstrom": {"Ba": [[9.249, 7.3, 0.574], [2.868, 8.829, 5.276], [1.79, 3.007, 8.137], [5.161, 6.351, 2.699], [5.724, 2.214, 2.62], [4.768, 1.454, 10.444], [10.944, 8.166, 7.866], [10.477, 9.636, 3.891], [1.759, 1.45, 3.318], [9.342, 4.408, 8.81]], "O": [[11.056, 1.699, 9.845], [10.919, 2.732, 7.506], [9.604, 7.145, 4.632], [7.08, 6.549, 5.221], [4.464, 3.158, 6.769], [7.739, 7.099, 2.692], [0.717, 7.992, 2.872], [0.345, 5.789, 1.816], [9.437, 9.6, 9.512], [5.396, 7.364, 10.047], [11.482, 0.116, 7.795], [10.842, 5.121, 11.162], [9.193, 0.517, 11.351], [7.123, 11.275, 9.452], [1.724, 1.108, 5.952], [10.937, 1.363, 3.86], [0.478, 10.069, 5.783], [2.395, 10.491, 7.357], [10.202, 2.946, 0.529], [8.992, 1.198, 8.25], [6.978, 4.407, 2.647], [1.382, 7.065, 6.412], [9.564, 5.942, 6.9], [5.878, 0.243, 0.776], [2.732, 0.556, 9.447], [5.167, 8.593, 4.197], [0.978, 3.445, 1.324], [4.872, 9.333, 0.264], [11.432, 5.189, 5.114], [7.173, 11.306, 6.852], [2.36, 4.541, 6.032], [6.471, 1.933, 5.488], [6.125, 6.579, 7.693], [2.874, 7.719, 2.081], [11.326, 0.514, 0.894], [1.437, 9.58, 9.554], [7.897, 6.417, 9.777], [4.81, 5.457, 5.598], [8.932, 4.611, 4.582], [4.057, 9.714, 9.296], [6.492, 2.001, 8.13], [6.189, 11.124, 4.362], [8.516, 2.493, 3.119], [2.139, 6.148, 4.058], [0.514, 7.303, 10.561], [2.997, 7.797, 10.71], [2.14, 10.276, 3.059], [9.125, 0.063, 2.438], [1.411, 9.372, 0.636], [6.848, 4.262, 6.748], [6.577, 9.662, 2.236], [0.376, 5.351, 8.77], [8.664, 0.555, 4.871], [10.097, 9.556, 1.199], [9.672, 4.712, 2.089], [7.076, 8.787, 8.764], [3.933, 3.344, 4.125], [7.411, 9.587, 11.319], [2.814, 5.322, 1.793], [3.574, 3.027, 0.649], [1.972, 4.832, 10.824], [7.778, 9.018, 4.494]], "Si": [[1.829, 9.003, 2.167], [1.102, 11.301, 6.603], [10.515, 1.536, 11.366], [4.389, 8.559, 10.424], [9.898, 5.657, 5.377], [7.901, 9.805, 9.759], [3.846, 4.106, 5.5], [11.025, 4.352, 1.17], [9.419, 1.226, 3.555], [6.193, 10.176, 0.764], [8.033, 7.4, 4.209], [1.393, 5.795, 5.47], [10.613, 1.387, 8.274], [6.719, 7.231, 9.083], [6.353, 9.558, 3.82], [7.499, 0.66, 8.185], [9.9, 11.102, 1.052], [1.561, 8.53, 10.787], [6.256, 5.758, 6.331], [2.404, 4.119, 0.787], [8.502, 4.145, 3.07], [0.642, 5.648, 10.295], [6.064, 2.843, 6.776], [7.155, 0.436, 5.371], [2.656, 10.543, 8.956], [1.689, 6.477, 2.485]]}}, "run_times": ["melt and quench on the learned potential PET-MAD-S 1.6 (with VASP's single points, to correct its pressure), 6 runs (98 to 100 atoms): 3,159 to 8,072 s each on 4 vCPUs (AMD EPYC, Intel Xeon).", "r²SCAN+rVV10 relaxation in VASP, 6 runs (98 to 100 atoms): 298 to 670 s each on 16 vCPUs (AMD EPYC, Intel Xeon).", "r²SCAN response to a field in VASP, 4 runs (98 atoms): 620 to 1,410 s each on 16 vCPUs (AMD EPYC).", "r²SCAN+rVV10 force constants in VASP, 4 runs (98 atoms): 402 to 531 s each on 16 vCPUs (AMD EPYC, Intel Xeon).", "r²SCAN+rVV10 elastic constants in VASP, 6 runs (98 to 100 atoms): 745 to 1,050 s each on 16 vCPUs (AMD EPYC, Intel Xeon).", "HSE06 levels in VASP, 4 runs (98 atoms): 146 to 224 s each on 16 vCPUs (AMD EPYC, Intel Xeon).", "r²SCAN optical spectrum in VASP, 4 runs (98 atoms): 459 to 908 s each on 16 vCPUs (AMD EPYC)."]}